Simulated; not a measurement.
{"formula": "InAlN2", "space_group": "Pna2_1", "property": "electric field gradients and quadrupole couplings", "method": {"name": "r²SCAN", "program": "dft", "known_error": "In our tests on 74 crystals, 83 quadrupole couplings of various elements lay typically 10% from the measured ones, and within 25% four times in five, though small ones can be far off."}, "notes": ["The gradients are for atoms at rest. Vzz is the tensor's principal value of largest size. A coupling is the size of eQVzz/h, for the isotope's tabulated quadrupole moment Q (Stone, IAEA, INDC(NDS)-0833, 2021). A site's number counts its element's sites in the structure's order.", "Spin–orbit coupling is left out, which can move the gradients at and beside In. In our tests it moved some heavy elements' by next to nothing, and Bi's in Bi₂Se₃ by over half.", "The remaining notes are on the crystal's structure and ground state.", "The gap in r²SCAN is typically 20 to 30% too narrow, by our tests."], "structure": {"cell": {"a": 5.715, "b": 6.646, "c": 5.359}, "sites": [["In", "4a", 0.0907, 0.1235, 0], ["Al", "4a", 0.0761, 0.6256, 0.0029], ["N", "4a", 0.0596, 0.6032, 0.3544], ["N", "4a", 0.1042, 0.147, 0.4061]], "relaxed_in": "r²SCAN", "starting_structure": "a calculated one from the Materials Project"}, "values": {"sites": {"In": {"Vzz_1e21_V_per_m2": 2.87, "asymmetry": 0.4, "isotope": "115In", "quadrupole_coupling_size_MHz": 53.6, "highest_NQR_line_MHz": 8.82}, "Al": {"Vzz_1e21_V_per_m2": 0.34, "asymmetry": 0.51, "Vzz_axis": "at 65° to its shortest bond (to N)", "isotope": "27Al", "quadrupole_coupling_size_MHz": 1.21, "highest_NQR_line_MHz": 0.348}, "N1": {"Vzz_1e21_V_per_m2": -2.5, "asymmetry": 0.28, "isotope": "14N", "quadrupole_coupling_size_MHz": 1.24, "highest_NQR_line_MHz": 1.02}, "N2": {"Vzz_1e21_V_per_m2": -2.46, "asymmetry": 0.52, "isotope": "14N", "quadrupole_coupling_size_MHz": 1.22, "highest_NQR_line_MHz": 1.07}}}, "ground_state": {"method": "r²SCAN", "program": "dft", "energy_above_hull_meV_per_atom": 13, "magnetic_order": "none"}, "notes_on_the_results": {"notes": ["By Löwdin's projections, Al's p orbital along the axis of Vzz holds 0.45 electrons, and the two across it 0.46 each on average. These counts move charge from anions to cations, so they compare only between sites with like neighbours, and to about 0.03 electron. So small an imbalance says little about the gradient."]}, "run_times": {"this_property": ["r²SCAN single point with electric field gradients (16 atoms, 200 k-points): 15 s on 4 vCPUs (AMD EPYC).", "r²SCAN single point (16 atoms, 200 k-points): 17 s on 4 vCPUs (AMD EPYC).", "Together these used 2.1 vCPU-minutes."]}}